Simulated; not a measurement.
{"material": "amorphous Co₆₀Fe₂₉Nb₁₁", "nominal_atomic_percent": {"Co": 60.0, "Fe": 29.0, "Nb": 11.0}, "how_its_cells_were_made": "The learned potential PET-OMat-S 1.0 cooled 4 melts of about 100 atoms (starting temperature 1800 to 2000 K) at 14 to 46 K/ps, with its pressure corrected to DFT's, to 45% of their starting temperature, and then to 300 K in a few ps. VASP, in r²SCAN at one k-point, with collinear spin from a ferromagnetic start, then relaxed each glass's atoms and volume at 0 K. So fast a quench leaves more disorder than a real glass has, and the composition may really crystallise or unmix.", "cell": "Number 2 of 4. One cell's values scatter about the glass's.", "atoms_in_the_cell": {"Co": 61, "Fe": 29, "Nb": 11}, "structure": {"method": "A learned potential's quench, relaxed in r²SCAN by VASP.", "cubic_cell_side_angstrom": 10.671, "positions_angstrom": {"Co": [[9.04, 2.0, 7.09], [0.36, 6.55, 10.59], [6.2, 9.0, 8.54], [2.13, 3.35, 6.98], [3.62, 8.02, 8.86], [5.89, 4.93, 5.68], [3.8, 6.53, 5.2], [5.16, 7.34, 7.02], [0.98, 0.3, 3.99], [0.45, 2.44, 0.2], [1.32, 9.68, 1.89], [5.79, 8.86, 2.61], [0.17, 10.34, 10.2], [6.62, 2.6, 6.72], [6.45, 8.56, 0.29], [8.13, 4.51, 7.45], [1.32, 4.75, 1.24], [9.69, 5.67, 8.89], [8.11, 1.83, 3.09], [3.73, 5.61, 1.41], [8.59, 2.58, 0.66], [1.34, 3.28, 4.67], [1.38, 6.91, 8.27], [3.54, 4.27, 5.3], [10.01, 8.52, 0.88], [9.79, 4.6, 0.4], [4.44, 8.9, 4.96], [10.07, 10.42, 7.88], [5.08, 10.46, 1.04], [5.34, 0.89, 8.08], [2.9, 3.26, 0.62], [7.5, 1.12, 5.23], [9.46, 3.34, 9.09], [10.28, 3.37, 2.43], [1.73, 7.3, 1.68], [7.64, 10.36, 1.5], [6.14, 6.55, 1.77], [2.89, 2.25, 9.16], [0.65, 1.68, 8.58], [9.91, 2.22, 4.54], [5.93, 5.04, 8.01], [3.92, 8.35, 0.81], [5.82, 0.5, 3.37], [7.45, 4.87, 10.24], [4.49, 3.12, 7.12], [10.22, 8.09, 8.91], [10.04, 9.07, 3.22], [3.38, 3.69, 2.96], [8.01, 5.91, 4.18], [7.64, 9.82, 3.82], [2.51, 10.25, 5.66], [8.49, 8.71, 7.35], [2.72, 6.17, 10.15], [7.6, 0.26, 7.69], [10.37, 7.0, 4.33], [4.8, 1.83, 10.38], [3.92, 7.42, 2.96], [7.26, 6.64, 6.46], [4.29, 9.64, 7.22], [4.14, 10.15, 9.56], [5.01, 5.36, 3.47]], "Fe": [[9.63, 6.32, 6.63], [4.19, 1.77, 2.08], [10.46, 3.84, 6.8], [6.53, 1.9, 1.37], [8.53, 8.09, 5.11], [8.1, 7.78, 2.55], [7.67, 6.96, 8.69], [3.11, 1.11, 7.24], [9.05, 1.07, 9.6], [5.13, 0.71, 5.68], [5.37, 4.01, 1.14], [0.84, 1.36, 6.27], [6.12, 7.33, 4.41], [2.71, 7.98, 6.67], [8.13, 3.68, 5.24], [8.48, 9.33, 9.81], [6.59, 9.37, 6.02], [4.27, 4.17, 9.55], [10.11, 6.14, 2.2], [3.55, 5.62, 7.59], [0.26, 8.43, 6.55], [1.73, 8.52, 10.31], [8.46, 6.85, 0.3], [1.76, 9.87, 8.2], [1.64, 2.06, 2.49], [6.65, 0.23, 10.05], [10.12, 4.71, 4.42], [1.38, 5.77, 6.17], [3.21, 1.85, 4.72]], "Nb": [[1.79, 8.27, 4.28], [5.76, 2.95, 4.05], [1.89, 5.55, 3.52], [2.37, 0.57, 0.28], [6.81, 2.76, 9.2], [5.32, 6.51, 9.95], [3.41, 10.2, 3.01], [1.3, 4.35, 9.16], [9.54, 10.47, 5.36], [10.04, 0.64, 1.81], [7.79, 4.44, 2.23]]}}, "density": {"method": "The volume that VASP's r²SCAN gave after the learned potential's quench.", "known_error": "Against 31 measured amorphous metals it was 3% high on average, and its root-mean-square error in a change was 9%.", "g_per_cm3": 8.52}}